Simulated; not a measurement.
{"reaction": "W(NEtMe)5 → WH(NEtMe)4 + MeN=CHMe", "what": "β-Hydride elimination from NEtMe in pentakis(ethylmethylamido)tungsten, in the gas", "ligands": {"NEtMe": "ethylmethylamido"}, "about": "Each species is calculated as one uncharged molecule in vacuum, in its lowest form found, whatever its form in a real solid, liquid or vapour. Molecules are chosen to fill series, and some have never been made.", "series": ["β-Hydride elimination from NEtMe in M(NEtMe)5, in the gas", "β-Hydride elimination from X in WX5, in the gas"], "method": {"program": "The DFT code, in Gaussian basis sets, with all electrons and scalar relativity (X2C).", "structures": "Shapes, conformers and spins were searched with the learned potential OrbMol-v2. The lowest few of each spin were then relaxed in PBE0-D3(BJ), which also gave the harmonic vibrations. That used x2c-TZVPPall on C and H, and the energies' basis on other atoms.", "energies": "Single points on those structures, each with a search for lower electronic states, in x2c-TZVPPall (quadruple zeta from K on) with added diffuse functions, and with no counterpoise correction. Open shells are unrestricted, and so is a singlet where that lowers it. Each species has the spin that is lowest in ωB97M-V, which is the main method. ωB97M(2) is a double hybrid. Its second-order term can fail badly for a partly filled d shell, above all in the first row.", "thermal_terms": "An ideal gas at 1 bar, of rigid rotors with PBE0-D3(BJ)'s unscaled harmonic vibrations. The entropy of modes under about 100 cm⁻¹ is damped by Grimme's formula. Only one conformer counts, so entropies and free energies of floppy molecules are rough. All the methods share these terms, and the spin–orbit shift.", "charges_and_bond_orders": "Intrinsic charges and spin populations come from the DFT code's own form of intrinsic atomic orbitals, and bond orders are Wiberg–Mayer indices in similar orbitals.", "spin_orbit_coupling": "Its shift is that of self-consistent two-component PBE0, in a triple-zeta basis with spin–orbit core potentials on heavy atoms. A light degenerate radical has its first-order lowering instead, and a free F, Cl or Br atom has its hydride's shift plus that lowering (an atom's from the DFT code's built-in PBE atom)."}, "check_against_measurements": "This kind of step is unchecked, as the check had no such case. On 16 measured enthalpies of reductive elimination (of H2, CH4, SiH4 or a halogen, mostly from groups 13 and 14), ωB97M-V is off by a mean of 11 kJ/mol (3.7%), and passes the marks that were set beforehand.", "check_of_the_search": "Of 139 random reactions that were searched again, with 2.5 times the effort and other random starts, 0 of 263 species and 2 of 32 saddles came out over 4 kJ/mol lower. The largest fall in a barrier was 41 kJ/mol (13%). The reaction enthalpies moved by a mean of 0.1 kJ/mol (0.04%). That leaves out 1 whose repeat hadn't ended.", "products_less_reactants": {"enthalpy_at_298_K_kJ_per_mol": {"ωB97M-V": 104.6, "PBE0-D3(BJ)": 110.9, "r²SCAN-D4": 109.3, "ωB97M(2)": 109.2}, "agreement": "The 4 values agree on its sign. They span 6 kJ/mol, or 6% of ωB97M-V's.", "its_parts_kJ_per_mol": {"ωB97M-V electronic energy": 120.3, "spin–orbit shift": 0.4, "PBE0-D3(BJ) zero-point energy": -17.9, "heating to 298 K": 1.8}, "PBE0-D3(BJ)_entropy_at_298_K_J_per_mol_K": 204, "ωB97M-V_Gibbs_energy_at_1_bar_kJ_per_mol": {"298 K": 44, "500 K": 2, "700 K": -38}, "D3(BJ)_dispersion's_part_of_PBE0's_value_kJ_per_mol": 40.4}, "barrier": {"path": "One step, in the reactant's spin, in which a hydrogen moves from the ligand's β carbon to the centre, through a four-membered ring. No other mechanism was searched, and one may be faster.", "search": "It's the lowest found in 48 tries with the learned potential OrbMol-v2, refined in PBE0-D3(BJ). Only the potential's own saddle, which lies close by, was followed downhill to both sides.", "check_against_measurements": "This reaction counts as unchecked, as the check had too few cases like it. A check on 9 measured activation energies (of β-hydride elimination from alkyls of B, Al and Ga, and of the decay of SiH4, Si2H6 and GeH4) missed its marks, as only 5 gave a saddle in PBE0. With ωB97M-V added for such saddles, 9 of the same cases give one, and ωB97M-V is off by a mean of 10 kJ/mol (6.3%), and most on Si2H6, whose saddle lies under its products. Its changes between like molecules are 83% off, and too few are clear for a verdict.", "from_the_separate_reactants_to_the_saddle_without_tunnelling": {"enthalpy_at_298_K_kJ_per_mol": {"ωB97M-V": 110.4, "PBE0-D3(BJ)": 119.0, "r²SCAN-D4": 103.1, "ωB97M(2)": 108.8}, "agreement": "The 4 values agree on its sign. They span 16 kJ/mol, or 14% of ωB97M-V's.", "its_parts_kJ_per_mol": {"ωB97M-V electronic energy": 122.7, "spin–orbit shift": 1.2, "PBE0-D3(BJ) zero-point energy": -11.6, "heating to 298 K": -1.9}, "PBE0-D3(BJ)_entropy_at_298_K_J_per_mol_K": -15, "ωB97M-V_Gibbs_energy_at_1_bar_kJ_per_mol": {"298 K": 115, "500 K": 117, "700 K": 118}, "D3(BJ)_dispersion's_part_of_PBE0's_value_kJ_per_mol": 2.2}, "saddle_in_PBE0-D3(BJ)": {"imaginary_wavenumber_cm⁻¹": 328, "breaking": [{"bond": "C–H", "length_Å": 1.838, "order": 0.23}, {"bond": "W–N", "length_Å": 2.322, "order": 0.34}], "forming": [{"bond": "W–H", "length_Å": 1.835, "order": 0.44}], "moving_hydrogen's_intrinsic_charge_e": -0.27, "centre's_intrinsic_charge_e": 1.41, "atoms_Å": "W 0.000 0.000 0.000; C -0.042 -0.957 3.937; C -1.019 -0.809 2.778; N -0.668 0.250 1.855; C -0.915 1.556 2.427; H -0.017 -0.068 4.569; H 0.967 -1.134 3.561; H -0.328 -1.802 4.567; H -1.063 -1.748 2.227; H -2.029 -0.630 3.181; H -1.970 1.688 2.708; H -0.319 1.712 3.333; H -0.652 2.336 1.716; C 2.904 -1.929 -1.753; C 2.815 -1.092 -0.483; N 1.576 -1.228 0.264; C 1.557 -2.475 0.990; H 2.770 -2.994 -1.553; H 2.148 -1.609 -2.473; H 3.885 -1.806 -2.218; H 3.654 -1.360 0.177; H 2.941 -0.044 -0.756; H 1.597 -3.357 0.333; H 0.655 -2.569 1.586; H 2.428 -2.539 1.658; C -3.244 2.694 0.077; C -2.886 1.221 -0.080; N -1.632 0.964 -0.768; C -1.751 1.393 -2.144; H -2.468 3.234 0.620; H -4.176 2.789 0.640; H -3.392 3.188 -0.884; H -2.852 0.755 0.902; H -3.715 0.738 -0.624; H -0.904 1.046 -2.732; H -2.667 0.992 -2.609; H -1.806 2.485 -2.242; C 0.616 3.832 -0.671; C 1.272 2.525 -1.085; N 1.242 1.505 -0.054; C 2.209 1.751 0.994; H 0.667 4.558 -1.486; H -0.434 3.663 -0.429; H 1.103 4.275 0.199; H 2.318 2.712 -1.369; H 0.773 2.138 -1.973; H 2.249 0.900 1.672; H 1.954 2.641 1.580; H 3.212 1.911 0.576; C -1.464 -2.282 -2.664; C -0.677 -2.113 -1.407; N -1.187 -1.985 -0.206; C -2.629 -1.959 -0.086; H -0.814 -2.211 -3.535; H -2.259 -1.543 -2.753; H -1.929 -3.274 -2.659; H 0.060 -0.469 -1.773; H 0.355 -2.439 -1.448; H -3.025 -2.972 -0.213; H -2.904 -1.620 0.911; H -3.126 -1.308 -0.809"}}, "rates": {"method": "Transition-state theory for this one path, with no tunnelling or recrossing. It's capped where the step or its reverse would outrun the collisions of hard spheres 5 Å across. It's the forward rate alone, in the high-pressure limit, so a small molecule at a reactor's pressure can be far slower, and a surface far faster. The rates aren't checked against measurements, and an error of 10 kJ/mol changes one 8-fold at 300 °C. The methods share their entropies, whose error can be tenfold too, and isn't in the spread.", "200 °C": {"log10_of_the_rate_per_s": {"ωB97M-V": 0.1, "PBE0-D3(BJ)": -0.8, "r²SCAN-D4": 1.0, "ωB97M(2)": 0.3}, "spread_across_methods_in_powers_of_ten": 1.8, "in_ωB97M-V": {"set_by": "the saddle", "ΔH_kJ_per_mol": 110, "log10_of_the_prefactor_of_exp(−ΔH/RT)_per_s": 12.3}}, "300 °C": {"log10_of_the_rate_per_s": {"ωB97M-V": 2.4, "PBE0-D3(BJ)": 1.6, "r²SCAN-D4": 3.1, "ωB97M(2)": 2.5}, "spread_across_methods_in_powers_of_ten": 1.4, "in_ωB97M-V": {"set_by": "the saddle", "ΔH_kJ_per_mol": 110, "log10_of_the_prefactor_of_exp(−ΔH/RT)_per_s": 12.4}}, "400 °C": {"log10_of_the_rate_per_s": {"ωB97M-V": 4.0, "PBE0-D3(BJ)": 3.3, "r²SCAN-D4": 4.6, "ωB97M(2)": 4.1}, "spread_across_methods_in_powers_of_ten": 1.2, "in_ωB97M-V": {"set_by": "the saddle", "ΔH_kJ_per_mol": 110, "log10_of_the_prefactor_of_exp(−ΔH/RT)_per_s": 12.5}}}, "species": [{"species": "W(NEtMe)5", "name": "pentakis(ethylmethylamido)tungsten", "formula": "C15H40N5W", "spin": "doublet", "⟨S²⟩_in_ωB97M-V": 0.756, "starts_relaxed": {"by the learned potential": 60, "by DFT, until clearly higher": 3}, "in_PBE0-D3(BJ)": {"bonds_to_the_centre": [{"ligand": "NEtMe", "count": 1, "distances_Å": {"W–N": 1.978}, "bond_order": 0.93, "relaxed_force_constant_N_per_m": 317, "ligand's_intrinsic_charge_e": -0.29}, {"ligand": "NEtMe", "count": 2, "distances_Å": {"W–N": 1.948}, "bond_order": 1.05, "relaxed_force_constant_N_per_m": 347, "ligand's_intrinsic_charge_e": -0.21}, {"ligand": "NEtMe", "count": 1, "distances_Å": {"W–N": 2.115}, "bond_order": 0.69, "relaxed_force_constant_N_per_m": 182, "ligand's_intrinsic_charge_e": -0.44}, {"ligand": "NEtMe", "count": 1, "distances_Å": {"W–N": 2.003}, "bond_order": 0.89, "relaxed_force_constant_N_per_m": 286, "ligand's_intrinsic_charge_e": -0.3}], "angles_degrees": {"N–W–N": [86, 87, 90, 93, 97, 115, 116, 129, 175]}, "centre's_charge_e": {"intrinsic": 1.47, "Bader": 2.44}, "centre's_intrinsic_spin_population": 0.83, "dipole_moment_D": 1.6, "highest_filled_level_eV": -3.79, "orbital_gap_eV": 2.9, "zero_point_energy_kJ_per_mol": 1453.3, "entropy_at_298_K_J_per_mol_K": 794, "strongest_harmonic_infrared_bands_[cm⁻¹,km/mol]": [[1017, 354], [2891, 161], [2945, 165], [2978, 286], [2989, 341]], "atoms_Å": "W 0.000 0.000 0.000; C 0.771 -0.675 3.780; C -0.479 -0.594 2.914; N -0.406 0.432 1.887; C -0.482 1.757 2.460; H 0.958 0.254 4.320; H 1.647 -0.887 3.163; H 0.670 -1.473 4.518; H -0.637 -1.562 2.439; H -1.352 -0.411 3.559; H -1.382 1.842 3.084; H 0.378 2.000 3.095; H -0.543 2.511 1.682; C 3.059 -1.378 -2.259; C 2.839 -0.607 -0.966; N 1.636 -1.024 -0.260; C 1.826 -2.312 0.385; H 3.182 -2.449 -2.091; H 2.216 -1.236 -2.937; H 3.962 -1.019 -2.759; H 3.713 -0.732 -0.311; H 2.745 0.453 -1.189; H 2.069 -3.101 -0.334; H 0.931 -2.614 0.924; H 2.655 -2.256 1.102; C -0.362 0.200 -4.001; C -0.106 1.112 -2.812; N -0.826 0.722 -1.620; C -2.238 1.007 -1.661; H -0.062 -0.824 -3.772; H 0.209 0.540 -4.868; H -1.416 0.187 -4.286; H 0.959 1.116 -2.576; H -0.368 2.145 -3.082; H -2.713 0.764 -0.708; H -2.419 2.072 -1.858; H -2.758 0.429 -2.435; C 1.791 3.765 -1.357; C 0.800 3.052 -0.441; N 1.205 1.737 -0.013; C 2.350 1.823 0.859; H 1.395 4.736 -1.665; H 2.744 3.944 -0.857; H 1.988 3.176 -2.255; H -0.164 2.978 -0.949; H 0.633 3.711 0.433; H 2.536 0.869 1.355; H 2.200 2.577 1.649; H 3.279 2.103 0.341; C -2.136 -2.705 -1.984; C -1.141 -2.688 -0.831; N -1.265 -1.552 0.066; C -2.522 -1.588 0.779; H -1.935 -3.556 -2.638; H -2.049 -1.794 -2.576; H -3.167 -2.794 -1.639; H -0.133 -2.687 -1.249; H -1.248 -3.622 -0.256; H -2.640 -2.529 1.337; H -2.585 -0.760 1.482; H -3.383 -1.512 0.103"}}, {"species": "WH(NEtMe)4", "name": "tetrakis(ethylmethylamido)hydridotungsten", "formula": "C12H33N4W", "spin": "doublet", "⟨S²⟩_in_ωB97M-V": 0.755, "starts_relaxed": {"by the learned potential": 60, "by DFT, until clearly higher": 3}, "in_PBE0-D3(BJ)": {"bonds_to_the_centre": [{"ligand": "H", "count": 1, "distances_Å": {"W–H": 1.717}, "bond_order": 0.77, "relaxed_force_constant_N_per_m": 204, "ligand's_intrinsic_charge_e": -0.26}, {"ligand": "NEtMe", "count": 1, "distances_Å": {"W–N": 2.006}, "bond_order": 0.86, "relaxed_force_constant_N_per_m": 267, "ligand's_intrinsic_charge_e": -0.33}, {"ligand": "NEtMe", "count": 2, "distances_Å": {"W–N": 1.988}, "bond_order": 0.94, "relaxed_force_constant_N_per_m": 303, "ligand's_intrinsic_charge_e": -0.28}, {"ligand": "NEtMe", "count": 1, "distances_Å": {"W–N": 1.928}, "bond_order": 1.05, "relaxed_force_constant_N_per_m": 397, "ligand's_intrinsic_charge_e": -0.19}], "angles_degrees": {"H–W–N": [80, 108, 136], "N–W–N": [90, 101, 105, 116, 151]}, "centre's_charge_e": {"intrinsic": 1.33, "Bader": 2.28}, "centre's_intrinsic_spin_population": 0.91, "dipole_moment_D": 1.66, "highest_filled_level_eV": -3.98, "orbital_gap_eV": 3.35, "zero_point_energy_kJ_per_mol": 1182.5, "entropy_at_298_K_J_per_mol_K": 703, "strongest_harmonic_infrared_bands_[cm⁻¹,km/mol]": [[897, 148], [1017, 235], [1920, 223], [2983, 281], [2999, 166]], "atoms_Å": "W 0.000 0.000 0.000; H -1.559 0.588 0.416; C 3.900 -1.055 0.031; C 2.995 0.167 0.107; N 1.797 -0.047 0.889; C 2.040 -0.044 2.307; H 4.793 -0.835 -0.557; H 4.227 -1.373 1.022; H 3.377 -1.890 -0.438; H 2.703 0.453 -0.909; H 3.575 1.015 0.508; H 1.104 -0.147 2.857; H 2.705 -0.855 2.635; H 2.508 0.901 2.625; C -2.370 -1.086 2.896; C -2.017 -1.690 1.547; N -0.624 -1.481 1.171; C 0.219 -2.474 1.809; H -3.409 -1.299 3.159; H -2.240 -0.003 2.860; H -1.738 -1.481 3.693; H -2.222 -2.770 1.564; H -2.662 -1.256 0.782; H 1.254 -2.350 1.502; H 0.177 -2.431 2.905; H -0.106 -3.481 1.517; C 2.122 3.472 -0.991; C 1.272 2.857 0.113; N 0.245 1.946 -0.368; C -0.841 2.703 -0.964; H 2.620 2.695 -1.573; H 1.528 4.080 -1.676; H 2.890 4.118 -0.561; H 1.915 2.326 0.809; H 0.793 3.668 0.682; H -1.272 3.420 -0.251; H -0.497 3.273 -1.835; H -1.636 2.038 -1.298; C 0.863 -3.115 -1.998; C -0.390 -2.258 -1.941; N -0.122 -0.838 -1.732; C 0.280 -0.164 -2.954; H 1.385 -3.080 -1.040; H 1.551 -2.778 -2.775; H 0.605 -4.155 -2.209; H -0.953 -2.358 -2.878; H -1.035 -2.609 -1.137; H 0.436 0.896 -2.769; H -0.499 -0.276 -3.718; H 1.210 -0.579 -3.360"}}, {"species": "MeN=CHMe", "name": "N-methylethanimine", "formula": "C3H7N", "smiles": "CC=NC", "spin": "singlet"}], "run_times": ["search over shapes, conformers and spins, with the learned potential OrbMol-v2, 3 runs (11 to 61 atoms): 27 to 1,915 s each on 4 vCPUs (AMD EPYC, Intel Xeon).", "PBE0-D3(BJ) relaxations and vibrations, in the DFT code, 2 runs (50 to 61 atoms): 2,455 to 6,732 s each on 32 vCPUs (AMD EPYC).", "single points in four functionals, with PBE0's charges and bond orders, in the DFT code, 3 runs (50 to 61 atoms): 651 to 1,393 s each on 32 vCPUs (AMD EPYC).", "PBE0-D3(BJ) relaxations and vibrations, in the DFT code (11 atoms): 15 s on 4 vCPUs (AMD EPYC).", "single points in four functionals, with PBE0's charges and bond orders, in the DFT code (11 atoms): 34 s on 4 vCPUs (AMD EPYC).", "PBE0 single points without and with spin–orbit coupling, in the DFT code, 2 runs (61 atoms): 383 to 585 s each on 32 vCPUs (AMD EPYC).", "PBE0 single points without and with spin–orbit coupling, in the DFT code (50 atoms): 499 s on 16 vCPUs (AMD EPYC).", "PBE0 single points without and with spin–orbit coupling, in the DFT code (11 atoms): 4 s on 4 vCPUs (AMD EPYC).", "search for the saddle point, with the learned potential OrbMol-v2 (61 atoms): 4,830 s on 4 vCPUs (AMD EPYC).", "PBE0-D3(BJ) saddle search and vibrations, in the DFT code (61 atoms): 1,787 s on 32 vCPUs (AMD EPYC)."]}